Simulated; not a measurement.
{"material": "amorphous HfSiO₄", "defect": "Nb in place of Si", "method": "These results are calculated by density functional theory, in the hybrid HSE06 unless a key names another functional. The film is modelled by 6 periodic cells, with no surface, which were chosen from 8 for a low energy, a wide gap and few dangling bonds. First the learned potential PET-MAD-S 1.6 quenched them from the melt at about 70 K/ps, with springs to keep hot anions from pairing. r²SCAN then aged each by keeping whichever of over 100 local disturbances lowered it, and r²SCAN+rVV10 relaxed it to zero stress. Plain r²SCAN then relaxed its atoms once more. Each site is a random Si atom of a cell. The film only relaxes about the defect, and isn't melted or annealed with it, so an impurity that was there during growth may be bonded otherwise. Our plane-wave PAW DFT code relaxed each charge at fixed volume and spin, first in r²SCAN (500 eV) from distorted starts and from the neighbouring charges' structures, and then in HSE06 (450 eV) from the best of those, at Γ. Spin–orbit coupling and zero-point motion are left out. Charged cells have Kumagai and Oba's correction, and vertical levels that of Gake et al., both in our own code, with the film's dielectric constants from perturbation theory in r²SCAN, at Γ in one to three of its cells.", "known_error": "In our tests, mostly on vacancies, H and main-group guests in oxides and nitrides, a site's thermodynamic level in HSE06 moved by 0.05 eV in VASP at the same structures (root mean square), by 0.2 in a cell four times as large, and by 0.2 with 60% more starts, which moved a mean of six sites by 0.1. Most hardly moved, and a few by 1 eV or more. Those starts moved HSE06's vertical levels by 0.4 eV, and formation energies in both HSE06 and r²SCAN by 0.2, apart from two sites in Si₃N₄. Where we compared them, HSE06's gaps of such cells lay from about 1.5 eV under measured ones (SiO₂ and AlN) to about 1 over (Nb₂O₅), so whether a level near an edge is in a real film's gap isn't settled.", "check_against_measurements": "In HSE06, eleven vertical levels in amorphous oxides were 0.9 eV from measured absorption, photoemission and detrapping energies (root mean square), which misses our bar of 0.6, though an absorption also has the attraction that these leave out. The error in a change was 1.2 eV, against 2.1 for predicting none. HSE06's thermodynamic levels in two silicate glasses failed against redox potentials in melts: under 80% of pairs were in order, and changes were worse than predicting none. A melt compensates each charge and these cells don't, and the errors follow the defect's charge, by about 1 eV for each unit.", "definitions": "A level is the Fermi level at which two relaxed charges are equal in energy, whatever barrier lies between them. A vertical level keeps the atoms of its first charge, and has no attraction between electron and hole. Each method's edges are its own highest filled and lowest empty levels of the same cell with nothing added. They can be tail states, and they and the film's own traps can lie on the miscoordinated atoms that a fast quench leaves. U is the level at which a charge gains an electron less that at which it loses one. It is given only at sites where every carrier is on or beside the defect, and the spin on the Nb changes in both steps with no bond between anions made or broken, so its mean needn't be the difference of the mean levels. A carrier counts as spread if under about half of it lies in a sphere of 15 atoms' volume. So small a cell can't hold a shallow, hydrogen-like state. A state with no unpaired electron is spin-restricted. Each method has its own state of each charge, which is the lowest that it found, except that one with a spread carrier has to be 0.7 eV lower to count, and one with a carrier trapped elsewhere 0.5 eV. Charges that weren't tried can be lower, as the film itself can trap further carriers. A bond is any contact within 0.45 Å of the covalent radii's sum that no third atom bridges at over 80°. Formation energies have the Fermi level at the method's own valence edge, and exchange atoms with bcc Nb and Si. They leave out what the glass itself gained, where undoing the defect shows a gain. If the Nb held all the change, its formal valence would be the charge plus 4.", "charges_tried": ["+1", "0", "−1"], "sites": 6, "levels": [{"charges": "+1/0", "above_valence_edge_in_hse06_ev": {"mean": 3.88, "standard_deviation": 0.16, "sites": 6}, "below_conduction_edge_in_hse06_ev": {"mean": 2.06, "standard_deviation": 0.21, "sites": 6}, "above_valence_edge_by_site_in_hse06_ev": [3.93, 3.6, 3.79, 4.02, 4.05, 3.86], "above_valence_edge_in_r2scan_ev": {"mean": 3.15, "standard_deviation": 0.15, "sites": 6}}, {"charges": "0/−1", "above_valence_edge_in_hse06_ev": {"mean": 4.75, "standard_deviation": 0.37, "sites": 6}, "below_conduction_edge_in_hse06_ev": {"mean": 1.19, "standard_deviation": 0.33, "sites": 6}, "above_valence_edge_by_site_in_hse06_ev": [4.56, 5.06, 4.7, 4.8, 5.2, 4.18], "above_valence_edge_in_r2scan_ev": {"mean": 3.86, "standard_deviation": 0.37, "sites": 6}}], "vertical_levels": [{"from_charge": "+1", "to_charge": "0", "above_valence_edge_in_hse06_ev": {"mean": 5.27, "standard_deviation": 0.16, "sites": 6}, "below_conduction_edge_in_hse06_ev": {"mean": 0.67, "standard_deviation": 0.18, "sites": 6}, "above_valence_edge_by_site_in_hse06_ev": [5.1, 5.24, 5.14, 5.53, 5.37, 5.24]}, {"from_charge": "0", "to_charge": "+1", "above_valence_edge_in_hse06_ev": {"mean": 2.4, "standard_deviation": 0.28, "sites": 6}, "below_conduction_edge_in_hse06_ev": {"mean": 3.54, "standard_deviation": 0.32, "sites": 6}, "above_valence_edge_by_site_in_hse06_ev": [2.71, 2.07, 2.41, 2.12, 2.73, 2.34]}, {"from_charge": "0", "to_charge": "−1", "above_valence_edge_in_hse06_ev": {"mean": 6.2, "standard_deviation": 0.12, "sites": 3}, "below_conduction_edge_in_hse06_ev": {"mean": -0.26, "standard_deviation": 0.1, "sites": 3}, "above_valence_edge_by_site_in_hse06_ev": [6.21, 6.32, null, 6.07, null, null], "notes_on_hse06": ["At 3 of the 6 sites it lies within the conduction band.", "At 3 of the 6 sites there is no value, as a carrier lay away from the defect, the orbital nearest the gap wasn't the defect's, the changed state wasn't found on it, or a calculation failed. The mean leaves such sites out."]}, {"from_charge": "−1", "to_charge": "0", "above_valence_edge_in_hse06_ev": {"mean": 2.76, "standard_deviation": 0.86, "sites": 6}, "below_conduction_edge_in_hse06_ev": {"mean": 3.18, "standard_deviation": 0.82, "sites": 6}, "above_valence_edge_by_site_in_hse06_ev": [2.74, 2.81, 3.18, 2.75, 3.84, 1.23]}], "u_by_charge_in_hse06_ev": {"0": {"mean": 0.87, "standard_deviation": 0.4, "sites": 6}}, "states_in_hse06": [{"charge": "+1", "sites_where_it_is_the_lowest_of_the_charges_tried_somewhere_in_the_gap": 6, "sites_by_unpaired_electrons": {"0": 6}, "bonds_of_the_added_Nb": {"O": {"mean_number": 5.0, "mean_length_angstrom": 1.94}}, "formation_energy_in_r2scan_ev": {"mean": -1.39, "standard_deviation": 0.61, "sites": 6}}, {"charge": "0", "sites_by_where_its_carriers_lie": {"on or beside the defect": 6}, "sites_where_it_is_the_lowest_of_the_charges_tried_somewhere_in_the_gap": 6, "sites_by_unpaired_electrons": {"1": 6}, "sites_by_element_with_most_spin": {"Nb": 6}, "spin_on_the_added_Nb_where_the_state_has_unpaired_electrons": {"mean": 0.77, "standard_deviation": 0.02, "sites": 6}, "bonds_of_the_added_Nb": {"O": {"mean_number": 4.8, "mean_length_angstrom": 2.0}}, "formation_energy_in_r2scan_ev": {"mean": 1.77, "standard_deviation": 0.5, "sites": 6}}, {"charge": "−1", "sites_by_where_its_carriers_lie": {"on or beside the defect": 6}, "sites_where_it_is_the_lowest_of_the_charges_tried_somewhere_in_the_gap": 6, "sites_by_unpaired_electrons": {"0": 4, "2": 2}, "sites_by_element_with_most_spin": {"Nb": 2}, "spin_on_the_added_Nb_where_the_state_has_unpaired_electrons": {"mean": 1.48, "standard_deviation": 0.0, "sites": 2}, "bonds_of_the_added_Nb": {"O": {"mean_number": 4.3, "mean_length_angstrom": 1.98}, "Si": {"mean_number": 0.2, "mean_length_angstrom": 2.66}}, "formation_energy_in_r2scan_ev": {"mean": 5.63, "standard_deviation": 0.42, "sites": 6}}], "film": {"cells": 6, "atoms_in_a_cell": {"Hf": 18, "O": 72, "Si": 18}, "atoms_of_all_its_cells_by_number_of_bonds_in_r2scan": {"Hf": {"5": 20, "6": 59, "7": 25, "8": 4}, "O": {"2": 219, "3": 196, "4": 17}, "Si": {"4": 107, "5": 1}}, "density_in_r2scan_rvv10_g_per_cm3": 5.42, "static_dielectric_constant_in_r2scan": 9.19, "electronic_dielectric_constant_in_r2scan": 3.09, "gap_in_hse06_ev": 5.94, "gap_in_r2scan_ev": 4.77, "cells_found_to_trap_one_hole_stably_with_nothing_added_in_hse06": "6 of 6", "level_of_that_hole_above_valence_edge_in_hse06_ev": {"mean": 0.82, "standard_deviation": 0.19, "sites": 6}, "cells_found_to_trap_one_electron_stably_with_nothing_added_in_hse06": "6 of 6", "level_of_that_electron_above_valence_edge_in_hse06_ev": {"mean": 5.36, "standard_deviation": 0.13, "sites": 6}}, "run_times": ["a batch of r²SCAN relaxations in our DFT code, 82 runs (108 atoms): 13 to 734 s each on 16 vCPUs (AMD EPYC).", "a batch of HSE06 relaxations in our DFT code, 31 runs (108 atoms): 51 to 542 s each on 16 vCPUs (AMD EPYC).", "a batch of HSE06 single points in our DFT code, 6 runs (108 atoms): 353 to 439 s each on 16 vCPUs (AMD EPYC)."]}